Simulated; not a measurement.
{"step": "CH3NCH2* → CH2NCH2* + H*", "face": "tetragonal MoSi₂(112)", "about": "Part of a network of reactions for the thermal atomic layer deposition of MoSi2 on itself. The slab was cut from the crystal at rev-vdW-DF2's lattice (a = 3.215, c = 7.867 Å), and is 8.3 Å thick, with its lowest 57% of atoms held and Si outermost. In rev-vdW-DF2 it had the lowest surface energy of 19 endings of 9 low-index faces that aren't polar, each in its smallest cell, at chemical potentials midway between those of the film's equilibria with its two neighbouring solids. In rev-vdW-DF2's tests of this slab with Cl, CO and an adatom, a finer k-mesh than the energies' moved an energy of adsorption by up to 0.02 eV (1.8%), a wider cell (where the site was the same) by 0.03 eV (2.3%), and more held layers by 0.09 eV (7.4%), where the percentages are of those energies' mean size. Its outer atoms shift off their symmetric places, in patterns that lie within 0.02 eV a cell of one another. The film is taken to be this form of the crystal, though it may grow in another, or be amorphous.", "method": "Plane-wave PAW DFT in our DFT code. rev-vdW-DF2 made the structures and vibrations, from starts that learned potentials proposed, and r²SCAN+rVV10, optB88-vdW and RPBE are single points on those structures. optB88-vdW is close kin to rev-vdW-DF2, so their agreement shows little, and RPBE has no dispersion, so it binds large fragments too weakly. A star marks what is adsorbed. Each fragment is alone in its cell on a clean face, where a film that grows is crowded and rough. Energies are electronic, with no zero-point energy unless they say so. The slab is Mo24Si60, with its lowest 48 atoms held, in a cell of 1.24 nm² by 25 Å, with a dipole correction. Its k-mesh is 2×2 shifted for structures and 3×3 for energies, which are extrapolated from a Gaussian smearing of 0.2 eV. Each energy had a search for lower electronic states. rev-vdW-DF2's also tested for a magnet, and the other methods have spin only where it found one. Wavenumbers are with the slab held still, so by the reduced mass the stretch of a bond to one of its atoms is too low, by up to about half where that atom is much the lighter. Reactants and products are each at their lowest found, and apart, from runs that aren't among those timed here. Free molecules and solids were relaxed in rev-vdW-DF2 too, in cells and meshes of their own, and each method has one cutoff for them and the slab. Atoms count as bonded within 1.22 times the sum of their covalent radii plus 0.1 Å, and hollows of different stacking aren't told apart.", "search": "The learned potential PET-MAD began 18 scans and 40 guesses with the bonds half made, and refined the lowest, which it also tried at 24 other places. Another learned potential climbed from 32 copies of the lowest tops. DFT tried 3 of the lowest paths, and a lower one may exist. Moves between sites and conformers are taken to be faster than the step. One calculator jumped between all these structures, which is the likely cause of any warning on its trajectory's energy.", "known_errors": ["Against 15 barriers of small molecules on Ru, Rh, Ir and NiAl, derived from measurements (three are those of functionals that match molecular beams, one of them RPBE), the mean absolute error was 0.41 eV (46% of the mean size) in rev-vdW-DF2, 0.50 (55%) in r²SCAN+rVV10, 0.35 (39%) in optB88-vdW and 0.16 (18%) in RPBE. On average rev-vdW-DF2 put the 7 from the gas 0.56 eV (77%) too low, the 5 splittings on the surface 0.29 eV (31%) too low and the 3 recombinations 0.28 eV (22%) too high. In rev-vdW-DF2, 29 differences between them of over 0.2 eV (0.87 on average) were 58% off, and 86% had the right sign. So rev-vdW-DF2 missed our pass mark (0.2 eV and 25%, with differences under 50% off and 85% right in sign). RPBE met it. Trends between faces are barely tested. No measured case had a halogen, a precursor or a large ligand, or was on Mo or a silicide.", "A random 162 steps were searched again on PET-MAD alone, about three times as hard and from another seed. In rev-vdW-DF2 its top was over 0.1 eV lower (about 14% of a typical barrier) in 24, and that much higher in 11. Only 10 of the lower ones were converged saddles that lead to the products, and those were at most 0.5 eV lower.", "As a test of the program alone, VASP made r²SCAN+rVV10 single points on the same structures for 1099 steps of smaller fragments without spin. Its barriers differed from our DFT code's by a mean 0.004 eV (0.6% of their mean size), and by at most 0.03."], "outcome": "The top is a saddle that was converged on DFT's forces, with a negative curvature along its mode. DFT relaxations from its two sides gave the structures before and after it. Those could stop at 0.05 eV/Å, so either may be a shelf and no true minimum.", "top_above_the_reactants_eV": {"rev-vdW-DF2": 0.7, "r²SCAN+rVV10": 0.77, "optB88-vdW": 0.73, "RPBE": 0.68, "range": "0.09 eV, 12% of their mean size (0.07 eV without RPBE)"}, "top_above_the_free_molecule_eV": {"rev-vdW-DF2": -0.94, "r²SCAN+rVV10": -1.06, "optB88-vdW": -0.93, "RPBE": -0.16, "range": "0.90 eV, 117% of their mean size (0.13 eV without RPBE)", "signs": "agree"}, "reaction_energy_eV": {"rev-vdW-DF2": -0.43, "r²SCAN+rVV10": -0.51, "optB88-vdW": -0.42, "RPBE": -0.37, "range": "0.14 eV, 32% of their mean size (0.09 eV without RPBE)", "signs": "agree"}, "rates": {"about": "By transition-state theory, at kT/h over the highest in free energy of the top and the two sides, with no tunnelling, diffusion or count of equivalent paths. Where two fragments meet, a constant is per site, and is to be multiplied by both coverages. The adsorbate's atoms vibrate harmonically on a rigid slab, with imaginary modes and those under 50 cm⁻¹ raised to that, which understates the entropy of what is loosely bound.", "°C": [200, 300, 400], "forward": {"rev-vdW-DF2_zero_point_change_to_the_top_eV": -0.15, "rev-vdW-DF2_prefactor_over_the_top_at_300_°C_per_s": "2.7e+12", "log10_rate_constant_per_s": {"rev-vdW-DF2": [6.6, 7.6, 8.4], "r²SCAN+rVV10": [5.8, 7.0, 7.9], "optB88-vdW": [6.3, 7.4, 8.2], "RPBE": [6.7, 7.8, 8.5], "range": [0.9, 0.8, 0.6], "range_without_RPBE": [0.8, 0.6, 0.5]}}, "backward": {"rev-vdW-DF2_zero_point_change_to_the_top_eV": -0.04, "rev-vdW-DF2_prefactor_over_the_top_at_300_°C_per_s": "1.1e+13", "log10_rate_constant_per_s": {"rev-vdW-DF2": [1.4, 3.4, 4.9], "r²SCAN+rVV10": [-0.2, 2.2, 3.8], "optB88-vdW": [1.1, 3.2, 4.7], "RPBE": [2.1, 4.1, 5.5], "range": [2.3, 1.9, 1.7], "range_without_RPBE": [1.6, 1.2, 1.1]}}, "from_the_gas": {"about": "Of an ideal gas that is trapped at every collision, and then either leaves or takes this step, on 15 sites a nm².", "collisions_per_site_and_s_at_10_Pa": [12000.0, 11000.0, 10000.0], "log10_chance_per_collision": {"rev-vdW-DF2": [0.0, 0.0, 0.0], "r²SCAN+rVV10": [0.0, 0.0, 0.0], "optB88-vdW": [0.0, 0.0, 0.0], "RPBE": [-3.0, -3.3, -3.5], "range": [3.0, 3.3, 3.5], "range_without_RPBE": [0.0, 0.0, 0.0]}}}, "in_rev-vdW-DF2": {"apart": {"CH3NCH2*": "C to 1 Si; N to 1 Si", "CH2NCH2*": "C to 1 Si (×2); N to 1 Si", "H*": "H to 1 Si"}, "along_the_path": {"before": {"eV_against_the_top_on_the_structures_mesh": -0.69, "parting_C5–H8_Å": 1.11, "bonded": "C to 1 Si; N to 1 Si"}, "top": {"eV_against_the_top_on_the_structures_mesh": 0.0, "parting_C5–H8_Å": 1.62, "bonded": "C to 1 Si; N to 1 Si; H to 1 Si"}, "after": {"eV_against_the_top_on_the_structures_mesh": -0.27, "parting_C5–H8_Å": 2.88, "bonded": "C to 1 Si; N to 1 Si; H to 1 Si"}}, "at_the_top": {"bonds_to_the_slab_Å": {"C1–Si(s)": [1.96], "N4–Si(s)": [1.9], "H8–Si(s)": [1.64]}, "own_bonds_Å": {"C1–H2": 1.1, "C1–H3": 1.1, "C1–N4": 1.47, "N4–C5": 1.33, "C5–H6": 1.09, "C5–H7": 1.1}, "bader_charge_e": -1.34, "bader_charges_e": {"C1": -0.28, "H2": 0.02, "H3": 0.03, "N4": -1.34, "C5": 0.51, "H6": 0.07, "H7": 0.06, "H8": -0.41}, "work_function_eV": {"clean": 4.58, "with_it": 3.99}, "largest_move_of_a_slab_atom_Å": 0.42, "wavenumbers_cm-1": "667i 134 154 230 310 405 425 597 651 689 887 918 1067 1105 1127 1197 1281 1388 1401 1484 2915 2969 2987 3087", "structure_Å": "C1 0.00 0.00 1.86; H2 0.45 0.92 2.28; H3 0.16 -0.84 2.56; N4 -1.44 0.18 1.60; C5 -2.20 0.95 2.36; H6 -3.28 0.86 2.22; H7 -1.83 1.28 3.34; H8 -2.27 2.39 1.62; Si(s) 0.77 -0.37 0.10; Si(s) -1.72 0.15 -0.28; Si(s) -2.46 2.83 0.05"}}, "notes": ["No barrier was sought between the gas and its adsorbed state."], "run_times": ["a search for a fragment's poses with the learned potential PET-MAD (92 atoms): 626 s on 16 vCPUs (AMD EPYC).", "a search for a step's saddles with the learned potential PET-MAD (92 atoms): 623 s on 16 vCPUs (AMD EPYC).", "rev-vdW-DF2 search for a saddle and its ends in our DFT code, with the learned potential PET-MAD choosing the steps, 2 runs (92 atoms): 416 to 847 s each on 16 vCPUs (AMD EPYC).", "rev-vdW-DF2 relaxation of a slab in our DFT code (84 atoms): 23 s on 16 vCPUs (AMD EPYC).", "rev-vdW-DF2 single point on a slab in our DFT code, with a search for lower electronic states, 3 runs (84 to 92 atoms): 16 to 307 s each on 16 vCPUs (AMD EPYC).", "r²SCAN+rVV10 single point on a slab in our DFT code, with a search for lower electronic states, 2 runs (84 to 92 atoms): 92 to 157 s each on 16 vCPUs (AMD EPYC).", "optB88-vdW single point on a slab in our DFT code, with a search for lower electronic states, 2 runs (84 to 92 atoms): 29 to 58 s each on 16 vCPUs (AMD EPYC).", "RPBE single point on a slab in our DFT code, with a search for lower electronic states, 2 runs (84 to 92 atoms): 41 to 43 s each on 16 vCPUs (AMD EPYC).", "searches for saddles and their ends with a learned potential, and not DFT (92 atoms): 28 s on one shared H100.", "rev-vdW-DF2 force constants of an adsorbate by finite differences in our DFT code, 2 runs (92 atoms): 685 to 1,281 s each on 16 vCPUs (Intel Xeon)."]}